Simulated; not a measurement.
{"title": "Diffusion of Ga through Ti₅Si₃, by Ti vacancies", "series": ["Ga in silicides, on a metal's site", "Guests in Ti₅Si₃, on the Ti site"], "method": "Plane-wave PAW DFT in our DFT code, in a neutral periodic cell of the ideal crystal, of fixed size, at 0 K, with no zero-point energy or spin–orbit coupling. The learned potential PET-OMat-S 1.0 proposed starting structures, and gives none of the values. r²SCAN relaxed them with quicker settings: a 2×2×2 k-mesh, a smearing of 0.2 eV, coarser grids, larger cores for a host's late metals, and plane waves that fade out around 390 eV. r²SCAN's energies are single points at those structures, on a 5×5×5 mesh (interpolated from a coarser one) with that cutoff at 390 eV and a search for lower electronic and magnetic states, and are extrapolated from a smearing of 0.1 eV to none. PBEsol, RPBE and optB86b-vdW gave single points on the coarse mesh, with spin only where r²SCAN has moments and with those structures stretched to each one's own lattice, and take r²SCAN's correction for the mesh.", "search": "The potential found 26 forms and tried 93 paths between them. r²SCAN then made 15 relaxations, screened the saddles that could matter by single points, and made 8 climbing-image elastic bands, from bent starts. No saddle's vibrations were calculated. The search allows one vacancy, within 5.7 Å of the guest, and at most one host atom on a wrong site, so it leaves out clusters of vacancies. This is diffusion through the perfect lattice, while in a real film grain boundaries are often much faster.", "definitions": "The migration barrier is the highest saddle of the lowest path found on which the guest can travel without end, over the defect's lowest form. The pair has to travel as a whole, so the vacancy must also get round the guest, or leave it and come back. A binding energy is positive where the two attract. The activation energies are the highest saddle over the lone guest on its site, with and without the cost of making the vacancy, and hold at low temperature while few guests are paired. But where a vacancy costs less than the binding energy, most guests on these sites are paired in equilibrium, so the one with equilibrium vacancies counts from the pair, and equals the migration barrier. Clusters aren't allowed for. A guest that prefers another sort of site has to pay that difference too. A removed host atom goes to a reservoir at either of two limits. Each is where the host meets that pure element (hexagonal close-packed Ti; diamond-cubic Si) or, if that comes first, where the other element's vacancies cost nothing. Each method has its own limits, which are named as in r²SCAN. These are outer bounds, which ignore antisites, the host's other compounds and any that the guest would form. A relaxation volume is by how much the defect would swell the crystal at a fixed shape (which the bulk modulus also assumes), and directions are on the conventional cell's three axes.", "known_errors": "Against measurements, the main method's activation energies with equilibrium vacancies, taken at a pure element's chemical potential or midway between the two and not at these records' narrower limits, were 51% off on average (2.25 eV, and at worst 101% too high, for Mo in MoSi₂) for 10 cases in TiC, ZrC, NbC, NiAl, MoSi₂, TiSi₂, CoSi₂ and TiN, and 9 were too high. That misses our mark for the values. The other functionals erred alike. The cell's size and the search's limits explain a part. The rest, which wasn't tested, is probably that real samples are off stoichiometry, and diffuse by clusters of defects or along boundaries. So diffusion in a real film may be many decades faster. The barrier wasn't checked apart from the other terms. In tests, a final mesh 1.6 times as dense moved 9 barriers by 0.01 eV on average (0.4% of their size, and 0.03 eV at most), and 21 vacancies' formation energies by 0.03 eV on average (1.4% of their size, and 0.13 eV at most). Cells of twice the size moved 14 barriers by 0.09 eV on average (3.0% of their size, and 0.39 eV at most), and 12 vacancies' formation energies by 0.07 eV on average (2.3% of their size, and 0.29 eV at most). VASP in our DFT code's place moved 7 barriers by 0.01 eV on average (0.3% of their size, and 0.02 eV at most), and 4 vacancies' formation energies by 0.01 eV on average (0.3% of their size, and 0.02 eV at most). The search can miss a lower path or form. Of 53 routes that a test searched again, twice as hard and with other potentials, 4 ended with a saddle or a resting form over 0.1 eV lower, and 2 with one that much higher, by up to 23% of the barrier. Binding energies are less sure in proportion. The denser mesh moved 7 of them by 0.03 eV on average (9% of their size, and 0.06 eV at most), and the larger cells moved 10 by 0.04 eV (10%, and 0.14 eV at most).", "doubts": ["Some of these results are doubtful; see the notes after them."], "host": {"name": "Ti₅Si₃", "structure": "Mn₅Si₃ type", "space_group": "P6_3/mcm (193)", "r²SCAN lattice constants, Å": [7.444, 7.444, 5.113], "r²SCAN bulk modulus, GPa": 148, "supercell": "144 sites, at least 12.89 Å from their images", "formation energy, eV per atom": {"r²SCAN": -0.81, "PBEsol": -0.84, "RPBE": -0.75, "optB86b-vdW": -0.78}, "r²SCAN chemical potentials, in eV from the pure elements'": {"Ti-rich": {"Ti": 0.0, "Si": -2.17}, "Si-rich": {"Ti": -1.3, "Si": 0.0}}}, "values": {"migration barrier, eV": {"r²SCAN": 2.48, "PBEsol": 2.49, "RPBE": 2.25, "optB86b-vdW": 2.39}, "vacancy's formation energy, eV": {"against pure Ti": {"r²SCAN": 2.87, "PBEsol": 3.0, "RPBE": 2.67, "optB86b-vdW": 2.82}, "Ti-rich": {"r²SCAN": 2.87, "PBEsol": 3.0, "RPBE": 2.67, "optB86b-vdW": 2.82}, "Si-rich": {"r²SCAN": 1.56, "PBEsol": 1.66, "RPBE": 1.47, "optB86b-vdW": 1.58}}, "activation energy with equilibrium vacancies, eV": {"Ti-rich": {"r²SCAN": 5.12, "PBEsol": 5.23, "RPBE": 4.68, "optB86b-vdW": 4.93}, "Si-rich": {"r²SCAN": 3.82, "PBEsol": 3.89, "RPBE": 3.48, "optB86b-vdW": 3.69}}, "binding energy of the lowest pair, eV": {"r²SCAN": 0.22, "PBEsol": 0.26, "RPBE": 0.24, "optB86b-vdW": 0.29}, "activation energy at a fixed concentration of vacancies, eV": {"r²SCAN": 2.26, "PBEsol": 2.23, "RPBE": 2.01, "optB86b-vdW": 2.1}, "the path's highest hop that moves the guest": {"in which": "the guest moves 2.59 Å", "its top over the lowest pair, eV": {"r²SCAN": 0.78, "PBEsol": 0.9, "RPBE": 0.71, "optB86b-vdW": 0.74}}, "directions": "That barrier is for travel along [0 0 1] or any equivalent. A vacancy that goes further than 5.7 Å from the guest wasn't tried, and might open more directions at that barrier.", "migration barrier in all three dimensions (an upper bound), eV": {"r²SCAN": 2.87, "PBEsol": 2.83, "RPBE": 2.64, "optB86b-vdW": 2.8}, "agreement": "r²SCAN, PBEsol, RPBE and optB86b-vdW put the migration barrier from 2.25 to 2.49 eV, a spread of 10% of r²SCAN's value."}, "rates": {"about": "Each is log₁₀ of a rate in s⁻¹, as ν exp(−E/kT) with that functional's energy. ν is 5.1 THz, the frequency in a sine-shaped well of the limiting hop's r²SCAN height, length and mass. That leaves out the entropy and the number of equivalent hops, which can add two or more decades, and an error of 0.1 eV is 0.75 decades at 400 °C.", "one pair's passages over the highest saddle": {"100 °C": {"r²SCAN": -20.7, "PBEsol": -20.9, "RPBE": -17.7, "optB86b-vdW": -19.6}, "400 °C": {"r²SCAN": -5.8, "PBEsol": -5.9, "RPBE": -4.1, "optB86b-vdW": -5.2}, "800 °C": {"r²SCAN": 1.1, "PBEsol": 1.0, "RPBE": 2.1, "optB86b-vdW": 1.5}}}, "the lowest form, in r²SCAN": {"form": "The guest is on a site of Ti, 0.24 Å from its centre. Empty site: Ti (3.3 Å from the guest).", "guest's nearest atoms' distances, Å": {"Si": [2.57, 2.59, 2.92, 2.98, 3.03], "Ti": [3.0, 3.0, 3.06, 3.09, 3.11, 3.12, 3.18, 3.21, 3.22]}, "guest's moment, μB": 0.0, "relaxation volume, Å³": -6.3, "atoms around the guest (x y z from it, Å)": "Si -2.29 -1.16 -0.04; Si 2.18 1.41 -0.01; Si 0.70 -1.17 2.59; Si 1.50 -2.58 0.06; Ti 0.12 2.99 -0.02; Ti -2.66 1.41 -0.03; Si 0.69 -1.15 -2.72; Ti -1.70 -0.21 2.53; Ti 1.04 1.40 2.55; Ti -1.71 -0.19 -2.60; Ti 1.05 1.40 -2.58; Ti 2.86 -0.77 -1.16; Ti -0.73 -2.84 -1.30; Ti -0.77 -2.86 1.27"}, "the highest saddle, in r²SCAN": {"on a hop in which": "an atom of Ti moves 3.06 Å", "that atom's nearest atoms' distances, Å": {"Si": [2.4, 2.41, 2.54], "Ga": [2.72], "Ti": [2.73]}, "guest's nearest atoms' distances, Å": {"Si": [2.54, 2.73, 2.81, 3.16], "Ti": [2.72, 2.8, 2.86, 2.87, 2.95, 3.2, 3.24]}, "guest's moment, μB": 0.0, "relaxation volume, Å³": 2.2, "atoms around the guest (x y z from it, Å)": "Si -2.14 -1.32 0.35; Ti 1.91 0.12 1.93; Si 2.35 1.39 -0.07; Ti -1.60 -0.38 -2.27; Si 0.82 -1.29 -2.35; Ti -2.55 1.24 0.34; Ti 0.28 2.84 0.32; Ti 1.18 1.27 -2.38; Si 1.65 -2.65 0.49; Ti -0.58 -3.01 -0.92; Ti 2.99 -0.92 -0.82; Ti -1.52 -0.37 2.91; Ti -0.61 -3.01 1.68"}, "path": {"about": "Energies here are r²SCAN's with the quicker settings, over form A, which is the lowest with the final ones. These hops can be repeated without end, and each round advances the guest by 2.56 Å along [0 0 1] on average.", "forms": {"A": {"energy, eV": 0.0, "form": "The guest is on a site of Ti, 0.24 Å from its centre. Empty site: Ti (3.3 Å from the guest)."}, "B": {"energy, eV": 0.7, "form": "The guest is on a site of Ti, 0.44 Å from its centre. Empty site: Ti (2.9 Å from the guest)."}}, "hops": [{"from": "A", "to": "B", "in which": "an atom of Ti moves 3.06 Å", "top, eV": 2.44}, {"from": "B", "to": "B", "in which": "the guest moves 2.59 Å", "top, eV": 0.76}, {"from": "B", "to": "A", "in which": "an atom of Ti moves 3.06 Å", "top, eV": 2.44}, {"from": "A", "to": "A", "in which": "an atom of Ti moves 2.28 Å", "top, eV": 1.43}]}, "notes_on_the_results": {"doubts": ["A host atom's hop limits the path, and atoms can take wrong sites well under its top. Cycles with two host atoms on wrong sites weren't tried, so the barrier is an upper bound."]}, "run_times": ["r²SCAN relaxation of the perfect supercell, in our DFT code (144 atoms): 132 s on 16 vCPUs (AMD EPYC).", "r²SCAN single points at the full cutoff, on the fine mesh with a search for lower electronic states, and on the coarse mesh, in our DFT code, 9 runs (143 to 144 atoms): 1,176 to 6,427 s each on 32 vCPUs (AMD EPYC, Intel Xeon).", "single points in PBEsol, RPBE, optB86b-vdW, in our DFT code, 4 runs (143 to 144 atoms): 230 to 8,632 s each on 8 vCPUs (AMD EPYC, AMD EPYC 9755, Intel Xeon).", "relaxations of a reference crystal or molecule in each functional, in our DFT code, 8 runs (2 to 16 atoms): 5 to 217 s each on 8 vCPUs (AMD EPYC, Intel Xeon).", "a search for forms and paths with the learned potential PET-OMat-S 1.0, which only proposes structures (143 atoms): 642 s on 8 vCPUs (Intel Xeon).", "a stretch of the search for the lowest path, which is many r²SCAN relaxations and elastic bands, in our DFT code, 3 runs (143 atoms): 415 to 2,978 s each on 16 vCPUs (AMD EPYC, Intel Xeon).", "a search for single sites' forms with the learned potential PET-OMat-S 1.0, which only proposes structures, 2 runs (143 to 144 atoms): 175 to 348 s each on 4 vCPUs (AMD EPYC).", "r²SCAN relaxations of one site, in our DFT code, 2 runs (143 to 144 atoms): 234 to 1,267 s each on 8 vCPUs (AMD EPYC)."]}